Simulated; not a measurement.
{"formula": "ZrTi2Pd", "space_group": "P4/mmm", "property": "electric field gradients and quadrupole couplings", "method": {"name": "r²SCAN", "program": "our DFT code", "known_error": "In our tests on 74 crystals, 83 quadrupole couplings of various elements lay typically 10% from the measured ones, and within 25% four times in five, though small ones can be far off."}, "notes": ["The gradients are for atoms at rest. Vzz is the tensor's principal value of largest size. A coupling is the size of eQVzz/h, for the isotope's tabulated quadrupole moment Q (Stone, IAEA, INDC(NDS)-0833, 2021).", "The gradient at Pd is what is left of large parts that cancel. In our repeats of gradients over 0.3 × 10²¹ V/m² that passed our other checks, our DFT code's and VASP's sizes differed by over a quarter at 3 of 36 sites of Pd and 12 of 55 of Pt."], "caution": "Some of these results are doubtful; see the notes after them.", "structure": {"cell": {"a": 3.166, "c": 7.066}, "sites": [["Zr", "1a", 0, 0, 0], ["Ti", "2h", 0.5, 0.5, 0.2772], ["Pd", "1b", 0, 0, 0.5]], "relaxed_in": "r²SCAN", "starting_structure": "a calculated one from the Alexandria database"}, "values": {"sites": {"Zr": {"Vzz_1e21_V_per_m2": 2.99, "asymmetry": 0.0, "isotope": "91Zr", "quadrupole_coupling_size_MHz": 12.7, "highest_NQR_line_MHz": 3.82}, "Ti": {"Vzz_1e21_V_per_m2": 1.65, "asymmetry": 0.0, "Vzz_axis": "along c", "isotope": "49Ti", "quadrupole_coupling_size_MHz": 9.83, "highest_NQR_line_MHz": 2.11}, "Pd": {"Vzz_1e21_V_per_m2": -6.02, "asymmetry": 0.0, "isotope": "105Pd", "quadrupole_coupling_size_MHz": 96.0, "highest_NQR_line_MHz": 28.8}}}, "ground_state": {"method": "r²SCAN", "program": "our DFT code", "energy_above_hull_meV_per_atom": 81, "magnetic_order": "none"}, "notes_on_the_results": {"notes": ["At Zr and Pd, a coarser mesh of k-points may change the gradient by up to a quarter, or by 0.04 × 10²¹ V/m² where it is small."]}, "run_times": {"this_property": ["Our DFT code, r²SCAN single point with electric field gradients (4 atoms, 13,750 k-points): 12 s on 16 vCPUs (AMD EPYC).", "Our DFT code, r²SCAN single point with electric field gradients (4 atoms, 5,184 k-points): 20 s on 4 vCPUs (AMD EPYC).", "Together these used 4.5 vCPU-minutes."]}}